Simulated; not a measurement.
{"material": "amorphous SiO₂/largely crystalline HfO₂ with an oxide layer of 50% Be and 50% P, at 3.6×10¹⁴ cations/cm²", "family": "thinner and thicker dipole layers between amorphous silica and largely crystalline hafnia", "design": {"dopant": "P", "codopant": "Be", "share": 50, "cations": 4}, "added_cations_1e14_per_cm2": {"Be": 1.81, "P": 1.81}, "method": "Learned potentials made this structure. NEP89 quenched the two films, and PET-MAD relaxed them, and then, with every mass set to 25 u, melted the middle of the stack at 5000 K, held it at 3200 K for 4.5 ps, cooled it to 1400 K in 9 ps and then to 100 K, and relaxed it. r²SCAN at 500 eV (PAW, Γ point, dipole correction) then relaxed it for up to 12 steps, towards 0.12 eV/Å. Atoms tagged 0 stayed where the potentials put them, and those tagged 2 moved as one body. The undoped stacks' and crystalline oxides' values were calculated beforehand in the DFT code, with the same PAW files. A threshold shift is the vacuum step of a blank, which is the same stack with a layer of HfO₂, less this stack's. In trials with P alone, at eight cations a cell, no chain of bonds joined the silica to the hafnia in 3 of 16 cells. The shift of such a cell is that of two separate faces with the oxide between them, and not of a bonded gate stack. The blank's layer has as many cations as this one. What HSE06 adds to the blank is taken from a blank with eight. No cell was tested for whether bonds still join the silica to the hafnia.", "check_against_measurements": "At this dose the method failed its check. With La, Al and Y, mean shifts from the blank were 0.165 V off, where predicting no shift gives 0.166, though the three came out in the measured order. From the stack with no layer, which wasn't the check's zero, they were 0.05 V off. The measured values were interpolated or scaled from other doses, and the other elements and quantities are unchecked at this one. No measured shift was compared for Be. No measured shift was compared for P.", "limits": "There is no silicon channel, gate metal or fixed charge, and the layer was put at the interface by hand. The potentials have no explicit long-range electrostatics. PET-MAD's energies favour large dipoles more than r²SCAN's do, so it probably exaggerates differences between layers. The slab's free faces can set its gap. The melt's height is fixed by an assumed volume for each oxide, which the added thickness mostly repeats.", "note": "This is one small glass. Its step scatters from glass to glass by 0.6 to 1.2 V, depending on the layer, so only the mean of many is a prediction. A state's shares are as the DFT code divides it among the atoms, and another division would give other shares.", "zero_of_the_shifts": "The blank only adds HfO₂ to HfO₂, which should shift nothing, yet its vacuum step lies 0.21 ± 0.05 V from that of the stack with no layer, for an unknown cause. So the zero of these shifts is unsure by about that much, and those from the blank were mostly more negative than the measured ones. This layer's mean shift is negative from the blank and positive from the stack with no layer, so the calculation doesn't show which way it moves a threshold.", "threshold_shift_of_all_cells_V": {"mean": -0.17, "standard_error": 0.089, "cells": 127, "mean_from_the_stack_with_no_layer": 0.041}, "r2SCAN": {"vacuum_step_hafnia_less_silica_eV": -0.899, "slab_gap_eV": 4.5, "highest_filled_state_shares": {"O": 0.94, "Si": 0.02, "Hf": 0.03, "Be": 0.02, "P": 0.0}, "lowest_empty_state_shares": {"O": 0.47, "Si": 0.05, "Hf": 0.48, "Be": 0.0, "P": 0.0}, "threshold_shift_V": -0.611, "largest_force_left_eV_per_angstrom": 0.1, "dopants": {"Be": {"effective_coordination_number": 3.29, "oxygen_bond_angstrom": 1.571, "share_of_its_oxygens_on_Si": 0.14, "share_of_its_oxygens_on_Hf": 0.71}, "P": {"effective_coordination_number": 3.98, "oxygen_bond_angstrom": 1.534, "share_of_its_oxygens_on_Si": 0.25, "share_of_its_oxygens_on_Hf": 0.62}}, "Si_O_Si_bridges": 44, "oxygens_on_one_Si": 8, "O_O_bonds": 0}, "structure_from_the_learned_potentials": {"cell_angstrom": [10.5, 10.5, 28.0], "elements": "O O O O O O Si O Si Si Si O O O O O Si Si Si O O O O O O Si Si Si O O O Si O O O O Si O O O O Si O O O O Si Si O O Si Si O O Si O O O O O Si Si Si Si O O O Si O O O Si O O Hf O O Hf O Hf O O O Hf O Hf O O O O Hf O Hf Hf Hf Hf O O O O O O Hf O O O Hf O Hf O O O O Hf O O Hf Hf O O O Hf O O Hf O Hf O O O Hf Hf O O O Hf Hf O O O O Hf O O O O O Be P O O O P Be O", "tags": "10111001101101000101001001100010000101111001000010001111001111100101010121112212222122111221211121121122211112112222121221122112211122122111222111111111111", "positions_angstrom": [[8.13, 2.679, 9.843], [5.072, 6.774, 6.509], [5.775, 3.941, 9.732], [7.654, 4.752, 11.447], [1.203, 8.202, 11.974], [7.881, 7.636, 6.171], [1.552, 8.604, 6.514], [5.79, 8.867, 10.663], [4.595, 5.097, 9.643], [4.148, 9.952, 6.346], [5.656, 10.469, 10.73], [5.326, 6.457, 10.055], [2.979, 3.093, 6.416], [3.235, 1.162, 14.071], [3.766, 5.393, 8.238], [9.77, 1.144, 8.603], [4.413, 2.364, 6.647], [4.16, 7.582, 14.034], [8.202, 1.289, 9.007], [6.592, 2.492, 11.944], [1.189, 4.68, 7.998], [5.832, 3.13, 6.339], [2.282, 0.114, 11.995], [2.469, 7.542, 7.378], [9.342, 5.638, 5.45], [0.859, 6.667, 11.581], [3.662, 0.012, 12.934], [9.357, 4.074, 5.897], [6.7, 7.83, 8.363], [0.802, 9.751, 7.377], [1.115, 6.527, 9.966], [0.252, 5.694, 8.859], [4.373, 0.968, 5.799], [9.897, 6.681, 7.858], [2.63, 5.498, 5.915], [7.864, 7.165, 10.523], [3.447, 0.871, 8.8], [5.16, 0.25, 12.296], [0.72, 9.869, 9.96], [3.573, 3.926, 13.296], [9.814, 6.373, 11.976], [7.42, 2.819, 6.619], [1.883, 1.278, 8.617], [4.213, 6.488, 12.812], [0.444, 3.66, 5.809], [4.423, 2.023, 8.236], [1.805, 4.212, 6.541], [0.62, 0.262, 8.617], [5.639, 7.82, 14.66], [3.784, 10.035, 7.939], [9.432, 7.019, 6.318], [6.34, 7.835, 6.785], [3.627, 9.016, 13.459], [9.553, 5.068, 9.758], [6.429, 7.594, 9.923], [3.554, 4.76, 10.818], [8.34, 2.939, 5.211], [7.462, 1.465, 7.552], [1.761, 5.655, 12.421], [4.229, 0.531, 10.159], [7.148, 2.104, 13.436], [8.709, 5.841, 10.921], [3.316, 5.209, 12.37], [3.541, 6.37, 6.964], [8.438, 3.956, 7.295], [7.085, 0.399, 9.93], [2.795, 9.296, 5.641], [7.01, 3.467, 10.705], [5.598, 9.187, 6.221], [10.089, 10.282, 12.174], [0.24, 7.899, 5.774], [1.018, 9.724, 11.53], [7.86, 3.037, 20.771], [8.041, 3.232, 14.114], [3.374, 6.578, 18.498], [5.601, 4.502, 15.303], [7.859, 10.038, 20.771], [4.021, 1.283, 21.268], [9.697, 9.974, 17.087], [1.356, 6.532, 22.363], [7.904, 1.285, 22.728], [10.388, 6.534, 20.969], [10.387, 3.034, 20.971], [8.195, 3.146, 18.421], [2.651, 4.783, 22.739], [1.356, 3.032, 22.364], [1.39, 3.432, 15.32], [3.563, 8.454, 19.191], [6.648, 2.186, 17.583], [7.903, 4.784, 22.726], [6.611, 3.032, 22.358], [6.388, 9.923, 18.132], [9.273, 4.783, 21.256], [0.451, 4.746, 16.608], [7.542, 4.52, 15.583], [8.281, 9.978, 18.599], [0.21, 1.282, 22.784], [9.142, 4.786, 19.228], [7.741, 7.97, 16.922], [5.464, 1.282, 22.789], [9.182, 9.16, 14.249], [3.158, 7.154, 15.182], [1.357, 10.032, 22.364], [0.209, 4.784, 22.785], [2.61, 6.536, 20.782], [5.886, 1.826, 14.404], [5.768, 8.396, 16.527], [9.195, 3.595, 16.687], [1.549, 1.569, 15.098], [10.386, 10.032, 20.972], [7.161, 4.93, 17.642], [3.831, 1.247, 19.094], [5.134, 10.032, 20.976], [6.61, 6.531, 22.357], [2.651, 1.286, 22.74], [5.463, 8.281, 22.789], [5.117, 0.933, 17.551], [9.274, 1.283, 21.256], [8.219, 6.147, 14.818], [2.608, 3.037, 20.78], [7.861, 6.536, 20.771], [8.177, 6.439, 18.521], [3.873, 4.71, 19.106], [2.651, 8.285, 22.738], [4.023, 8.282, 21.266], [8.994, 8.256, 19.217], [9.402, 7.479, 15.562], [5.463, 4.782, 22.789], [7.903, 8.284, 22.725], [8.972, 1.324, 19.085], [2.918, 3.052, 18.6], [4.432, 3.081, 14.838], [0.209, 8.281, 22.786], [5.134, 3.032, 20.976], [1.181, 9.366, 18.541], [6.61, 10.031, 22.358], [9.274, 8.282, 21.255], [10.354, 0.91, 14.324], [5.025, 6.946, 17.568], [9.689, 6.333, 17.261], [5.135, 6.532, 20.974], [4.021, 4.782, 21.267], [2.608, 10.038, 20.782], [1.18, 3.56, 18.083], [4.634, 10.044, 16.294], [0.928, 8.551, 16.143], [3.738, 2.461, 16.716], [1.789, 7.031, 15.791], [9.404, 10.477, 13.555], [1.954, 6.156, 17.242], [0.503, 6.282, 15.152], [8.074, 0.705, 13.279], [0.704, 9.693, 17.142], [2.457, 9.478, 19.348], [1.468, 0.483, 16.747]]}, "structure_after_r2SCAN": {"cell_angstrom": [10.5, 10.5, 28.0], "elements": "O O O O O O Si O Si Si Si O O O O O Si Si Si O O O O O O Si Si Si O O O Si O O O O Si O O O O Si O O O O Si Si O O Si Si O O Si O O O O O Si Si Si Si O O O Si O O O Si O O Hf O O Hf O Hf O O O Hf O Hf O O O O Hf O Hf Hf Hf Hf O O O O O O Hf O O O Hf O Hf O O O O Hf O O Hf Hf O O O Hf O O Hf O Hf O O O Hf Hf O O O Hf Hf O O O O Hf O O O O O Be P O O O P Be O", "tags": "10111001101101000101001001100010000101111001000010001111001111100101010121112212222122111221211121121122211112112222121221122112211122122111222111111111111", "positions_angstrom": [[8.144, 2.676, 9.842], [5.072, 6.774, 6.509], [5.798, 3.912, 9.751], [7.682, 4.745, 11.463], [1.254, 8.181, 11.955], [7.881, 7.636, 6.171], [1.552, 8.604, 6.514], [5.818, 8.85, 10.656], [4.625, 5.083, 9.637], [4.148, 9.952, 6.346], [5.672, 10.45, 10.708], [5.375, 6.432, 10.03], [2.979, 3.093, 6.416], [3.368, 1.182, 14.04], [3.766, 5.393, 8.238], [9.77, 1.144, 8.603], [4.413, 2.364, 6.647], [4.379, 7.589, 14.024], [8.202, 1.289, 9.007], [6.673, 2.462, 11.976], [1.189, 4.68, 7.998], [5.832, 3.13, 6.339], [2.285, 0.089, 12.085], [2.469, 7.542, 7.378], [9.342, 5.638, 5.45], [0.918, 6.643, 11.578], [3.74, -0.008, 12.947], [9.357, 4.074, 5.897], [6.7, 7.83, 8.363], [0.802, 9.751, 7.377], [1.135, 6.506, 9.957], [0.252, 5.694, 8.859], [4.373, 0.968, 5.799], [9.897, 6.681, 7.858], [2.63, 5.498, 5.915], [7.904, 7.158, 10.521], [3.447, 0.871, 8.8], [5.211, 0.246, 12.269], [0.766, 9.884, 9.968], [3.74, 4.003, 13.308], [9.872, 6.338, 11.976], [7.42, 2.819, 6.619], [1.883, 1.278, 8.617], [4.336, 6.543, 12.756], [0.444, 3.66, 5.809], [4.423, 2.023, 8.236], [1.805, 4.212, 6.541], [0.62, 0.262, 8.617], [5.883, 7.84, 14.583], [3.784, 10.035, 7.939], [9.432, 7.019, 6.318], [6.34, 7.835, 6.785], [3.74, 9.012, 13.507], [9.559, 5.061, 9.752], [6.464, 7.578, 9.925], [3.591, 4.774, 10.818], [8.34, 2.939, 5.211], [7.462, 1.465, 7.552], [1.853, 5.671, 12.426], [4.228, 0.506, 10.153], [7.21, 2.013, 13.462], [8.74, 5.83, 10.936], [3.424, 5.255, 12.373], [3.541, 6.37, 6.964], [8.438, 3.956, 7.295], [7.09, 0.391, 9.911], [2.795, 9.296, 5.641], [7.036, 3.452, 10.735], [5.598, 9.187, 6.221], [10.09, 10.211, 12.168], [0.24, 7.899, 5.774], [1.041, 9.705, 11.541], [8.306, 2.947, 20.771], [8.21, 3.048, 14.141], [3.787, 6.495, 18.494], [5.864, 4.443, 15.296], [8.305, 9.948, 20.772], [4.467, 1.193, 21.268], [10.083, 9.945, 17.105], [1.801, 6.442, 22.364], [8.349, 1.195, 22.728], [10.833, 6.444, 20.97], [10.832, 2.944, 20.972], [8.642, 3.043, 18.427], [3.096, 4.693, 22.74], [1.802, 2.942, 22.364], [1.863, 3.377, 15.358], [3.979, 8.363, 19.19], [7.148, 2.105, 17.488], [8.349, 4.694, 22.727], [7.056, 2.942, 22.358], [6.811, 9.865, 18.062], [9.719, 4.693, 21.256], [0.827, 4.678, 16.683], [7.805, 4.357, 15.627], [8.68, 9.906, 18.611], [0.655, 1.192, 22.784], [9.569, 4.71, 19.214], [8.106, 7.85, 16.896], [5.909, 1.192, 22.789], [9.332, 9.097, 14.303], [3.46, 7.089, 15.21], [1.802, 9.942, 22.364], [0.655, 4.694, 22.786], [3.055, 6.446, 20.782], [5.94, 1.801, 14.429], [6.137, 8.342, 16.477], [9.6, 3.509, 16.667], [1.612, 1.576, 14.867], [10.832, 9.942, 20.973], [7.546, 4.82, 17.676], [4.293, 1.146, 19.087], [5.58, 9.942, 20.976], [7.056, 6.441, 22.357], [3.096, 1.196, 22.741], [5.908, 8.191, 22.789], [5.537, 0.912, 17.477], [9.719, 1.193, 21.256], [8.535, 5.966, 14.859], [3.054, 2.947, 20.781], [8.306, 6.446, 20.771], [8.555, 6.354, 18.529], [4.295, 4.636, 19.113], [3.097, 8.195, 22.738], [4.468, 8.192, 21.267], [9.402, 8.174, 19.205], [9.711, 7.332, 15.549], [5.909, 4.692, 22.789], [8.348, 8.194, 22.726], [9.409, 1.238, 19.102], [3.342, 2.968, 18.634], [4.544, 3.141, 14.885], [0.654, 8.191, 22.786], [5.58, 2.942, 20.976], [1.708, 9.524, 18.427], [7.056, 9.941, 22.358], [9.72, 8.192, 21.256], [10.324, 0.935, 14.27], [5.412, 6.88, 17.516], [10.064, 6.259, 17.272], [5.58, 6.442, 20.975], [4.467, 4.692, 21.268], [3.054, 9.948, 20.782], [1.598, 3.471, 18.112], [4.988, 9.984, 16.298], [1.242, 8.455, 16.145], [4.219, 2.488, 16.831], [2.097, 6.971, 15.84], [9.425, 10.408, 13.566], [2.316, 6.11, 17.285], [0.849, 6.168, 15.177], [8.041, 0.538, 13.294], [1.09, 9.68, 17.054], [2.955, 9.477, 19.304], [1.774, 0.432, 16.436]]}, "run_times": ["melt and quench of 2 cells with the learned potential PET-MAD, 64 runs (155 atoms): 3,953 to 5,178 s each on 4 vCPUs (AMD EPYC).", "r²SCAN relaxation, 128 runs (155 atoms): 99 to 904 s each on 16 vCPUs (AMD EPYC, Intel Xeon).", "HSE06 single point, 3 runs (155 atoms): 358 to 512 s each on 16 vCPUs (AMD EPYC)."]}